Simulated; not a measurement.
{"step": "AlH3(N(CH3)3)* → AlH3* + N(CH3)3*", "covered_by": "dmap*, 4 in the cell, or 2.2 a nm²", "abbreviations": {"dmap": "1-dimethylamino-2-propoxide, C5H12NO"}, "face": "θ-CuAl₂(001)", "about": "Part of a network of reactions for the thermal atomic layer deposition of CuAl2 on itself. The slab was cut from the crystal at rev-vdW-DF2's lattice (a = 6.044, c = 4.870 Å), and is 7.1 Å thick, with its lowest 55% of atoms held and Al outermost. In rev-vdW-DF2 it had the lowest surface energy of 29 endings of 9 low-index faces that aren't polar, each in its smallest cell, at chemical potentials midway between those of the film's equilibria with its two neighbouring solids. In rev-vdW-DF2's tests of this slab with Cl, CO and an adatom, a finer k-mesh than the energies' moved an energy of adsorption by up to 0.07 eV (5.8%), a wider cell (where the site was the same) by 0.02 eV (1.8%), and more held layers by 0.10 eV (8.0%), where the percentages are of those energies' mean size. The film is taken to be this form of the crystal, though it may grow in another, or be amorphous.", "method": "Plane-wave PAW DFT in our DFT code. rev-vdW-DF2 made the structures and vibrations, from starts that learned potentials proposed, and r²SCAN+rVV10, optB88-vdW and RPBE are single points on those structures. optB88-vdW is close kin to rev-vdW-DF2, so their agreement shows little. RPBE has no dispersion, so it binds large fragments too weakly, to the slab and to each other. A star marks what is adsorbed. Energies are electronic, with no zero-point energy unless they say so. PET-MAD ran with D3 dispersion. The slab is Al80Cu30, with its lowest 60 atoms held, in a cell of 1.83 nm² by 27.5 Å, with a dipole correction. Its k-mesh is 2×2 shifted for structures and 3×3 for energies, which are extrapolated from a Gaussian smearing of 0.2 eV. Each energy had a search for lower electronic states. rev-vdW-DF2's also tested for a magnet, and the other methods have spin only where it found one. In a bond or a structure the slab's atoms are marked (s) and the layer's (l), and z is from the slab's highest atom under the layer alone. Atoms count as bonded within 1.22 times the sum of their covalent radii plus 0.1 Å, and hollows of different stacking aren't told apart. Wavenumbers are with the slab held still, so by the reduced mass the stretch of a bond to one of its atoms is too low, by up to about half where that atom is much the lighter. The layer is held still too, so the stretch of a heavy atom's bond to one of its light atoms can be several times too low. The layer's copies are spectators, and whatever the equation names is added to them. Every structure has that same count, which stay whole on the slab but are arranged anew, and its energy is taken against the layer alone, as its own search arranged it, which needn't be the lowest way. What is added can squeeze the spectators into the rest of a small cell, which can cost more than on a wide face at this coverage. Only a metal atom that is added, bare or in a complex, may bond to spectators, and not if one of its ligands is their like. Any other bond to one counts as another species, and so as another step. Whether such a layer would form, or last at a process's temperature, isn't tested here. Each reactant and product is at its lowest found, in a cell of its own with the whole layer. But AlH3(N(CH3)3)* was sought by landing the free molecule, so a lower form may lie behind a barrier. A path may pass through such a form, and the values still count from the given one.", "the_layer_alone_in_rev-vdW-DF2": {"copies_by_their_bonds": {"N to 1 Al; O to 2 Al": 2, "O to 2 Al": 1, "N to 1 Al; O to 1 Al": 1}, "it_rebuilds_the_face": "It moves atoms of the slab by up to about 0.8 Å."}, "search": "The learned potential PET-MAD began 18 scans and 40 guesses with the bonds half made, tried tops in 64 further arrangements of the spectators, and refined the lowest. DFT tried 4 of its lowest paths, and a lower one may exist. Moves between sites, of the spectators too, are taken to be faster than the step.", "known_errors": ["Against 15 barriers of small molecules on Ru, Rh, Ir and NiAl, derived from measurements (three are those of functionals that match molecular beams, one of them RPBE), the mean absolute error was 0.41 eV (46% of the mean size) in rev-vdW-DF2, 0.50 (55%) in r²SCAN+rVV10, 0.35 (39%) in optB88-vdW and 0.16 (18%) in RPBE. On average rev-vdW-DF2 put the 7 from the gas 0.56 eV (77%) too low, the 5 splittings on the surface 0.29 eV (31%) too low and the 3 recombinations 0.28 eV (22%) too high. In rev-vdW-DF2, 29 differences between them of over 0.2 eV (0.87 on average) were 58% off, and 86% had the right sign. So rev-vdW-DF2 missed our pass mark (0.2 eV and 25%, with differences under 50% off and 85% right in sign). RPBE met it. Trends between faces are barely tested. No measured case had a halogen, a precursor or a large ligand, or was on Mo or a silicide.", "In all 26 whole reactions that were checked against tabulated enthalpies (of metal halides, carbonyls and RuO₄), all four methods put the way from the gaseous precursor to the film too far uphill, by a mean 1.6 to 1.9 eV a molecule (47% to 57% of the mean size). Their spread doesn't show this error, and how it's shared among the steps is unknown.", "That check is of clean faces. Among spectators only two values were checked, water's binding among O on Ru and CO's barrier to burning among O on Rh (with 0.44 of a layer, against the measured 0.5), and the mean absolute error was 0.18 eV (20% of the mean size) in rev-vdW-DF2, 0.33 (37%) in r²SCAN+rVV10, 0.18 (21%) in optB88-vdW and 0.27 (30%) in RPBE. These are too few for a pass.", "A lower arrangement may exist. A fragment that is no step's reactant has seldom had such a start.", "Of 161 random states and tops on covered faces, a search twice as long from another seed found one lower by over 0.1 eV for 29 (18%), by 1.12 eV at most, and only a higher one for 25. It found one for 1 of the 2 that had none.", "In 14 random cases with no spin in the narrower cells, VASP's r²SCAN+rVV10 gave the saddles' heights over their two ends within 0.008 eV of this program's on average (1.0% of their mean size), and 0.04 eV at worst."], "outcome": "On the lowest proposed path DFT found no saddle, and its products relaxed straight back to the reactants. The path may rise further, so the barrier is a lower bound for it. The top is no stationary point: DFT relaxed it with its reacting coordinates held where PET-MAD's path was highest, and with springs on any other bond within the adsorbate that was about to part.", "top_above_the_reactants_eV": {"covered": {"rev-vdW-DF2": 0.22, "r²SCAN+rVV10": 0.28, "optB88-vdW": 0.22, "RPBE": -0.33, "range": "0.61 eV, 232% of their mean size (0.06 eV without RPBE)"}, "clean": {"rev-vdW-DF2": 0.82, "r²SCAN+rVV10": 0.97, "optB88-vdW": 0.81, "RPBE": 0.73}}, "top_above_the_free_molecule_eV": {"covered": {"rev-vdW-DF2": -0.76, "r²SCAN+rVV10": -0.97, "optB88-vdW": -0.8, "RPBE": 0.24, "range": "1.21 eV, 175% of their mean size (0.21 eV without RPBE)", "signs": "differ, but only by RPBE's"}, "clean": {"rev-vdW-DF2": -0.93, "r²SCAN+rVV10": -1.03, "optB88-vdW": -0.91, "RPBE": -0.31}}, "entrance": "PET-MAD pressed the molecule through the layer onto the slab and lifted it off in several ways, and DFT relaxed only the highest point of the lowest one or two, with the height of its centre held and springs that keep its bonds from stretching far, which can raise it. A point whose layer then moved by over 0.8 Å is passed over, so the easiest way in may be lower. It lay 6.5 Å from the slab, and at -0.17 eV against the free molecule in rev-vdW-DF2. So no clear barrier over the gas was seen, but the potential may hide one further in. The layer moved by up to 0.7 Å in that relaxation, so a point further in may lie higher.", "rates": {"about": "By transition-state theory, at kT/h over the highest in free energy of the top and the two sides, with no tunnelling, diffusion or count of equivalent paths. Where two fragments meet, a constant is per site, and is to be multiplied by both coverages. The adsorbate's atoms vibrate harmonically on a rigid slab, with imaginary modes and those under 50 cm⁻¹ raised to that, which understates the entropy of what is loosely bound. They leave out the layer's own vibrations and the entropy of its arrangements. The products apart have no energy here, so no rise to them is counted.", "°C": [200, 300, 400], "forward": {"rev-vdW-DF2_zero_point_change_to_the_top_eV": -0.09, "rev-vdW-DF2_prefactor_over_the_top_at_300_°C_per_s": "4.7e+13", "log10_rate_constant_per_s": {"rev-vdW-DF2": [12.2, 12.5, 12.8], "r²SCAN+rVV10": [11.6, 12.0, 12.3], "optB88-vdW": [12.1, 12.5, 12.7], "RPBE": [13.0, 13.1, 13.1], "range": [1.4, 1.1, 0.8], "range_without_RPBE": [0.6, 0.5, 0.5]}}, "from_the_gas": {"about": "Of an ideal gas that is trapped at every collision, and then either leaves or takes this step, on 15 sites a nm². It assumes a free way to where the path begins, which may be a ready hole in the layer, so the real chance may be orders of magnitude lower.", "collisions_per_site_and_s_at_10_Pa": [8600.0, 7800.0, 7200.0], "log10_chance_per_collision_if_the_way_in_is_free": {"rev-vdW-DF2": [0.0, 0.0, 0.0], "r²SCAN+rVV10": [0.0, 0.0, 0.0], "optB88-vdW": [0.0, 0.0, 0.0], "RPBE": [-12.2, -10.9, -10.0], "range": [12.2, 10.9, 10.0], "range_without_RPBE": [0.0, 0.0, 0.0]}}}, "in_rev-vdW-DF2": {"apart": {"AlH3(N(CH3)3)*": "Al to 4 Al and 1 Cu; H to 1 Al (×3); Al to a spectator's O"}, "along_the_path": {"before": {"eV_against_the_top_on_the_structures_mesh": -0.21, "parting_Al1–N6_Å": 2.41, "bonded": "Al to 4 Al and 1 Cu; H to 1 Al (×3); Al to a spectator's O"}, "top": {"eV_against_the_top_on_the_structures_mesh": 0.0, "parting_Al1–N6_Å": 3.79, "bonded": "Al to 4 Al and 1 Cu; H to 1 Al (×3); Al to a spectator's O"}}, "at_the_top": {"bonds_to_the_slab_Å": {"Al1–Cu(s)": [2.45], "Al1–Al(s)": [2.72, 2.73, 2.75, 2.77], "H15–Al(s)": [1.82], "H16–Al(s)": [1.83], "H17–Al(s)": [1.83]}, "own_bonds_Å": {"C2–N6": 1.45, "N6–C7": 1.46, "N6–C11": 1.45, "Al1–H15": 1.77, "Al1–H16": 1.76, "Al1–H17": 1.74}, "bader_charge_e": -0.34, "bader_charges_e": {"Al1": 2.15, "C2": 0.35, "N6": -0.97, "C7": 0.33, "C11": 0.34}, "work_function_eV": {"the_layer_alone": 2.15, "with_it": 1.99}, "wavenumbers_cm-1": "24 44 46 56 79 87 251 261 267 280 286 352 358 418 419 568 647 765 818 899 1023 1031 1036 1036 1085 1086 1114 1164 1185 1235 1262 1264 1291 1386 1387 1424 1426 1427 1430 1443 1450 1456 2776 2783 2801 2953 2958 2961 2999 3002 3005", "to_the_nearest_spectators_Å": ["Al1–O(l) 1.88", "H16–H(l) 2.13", "H9–H(l) 2.49"], "structure_Å": "Al1 0.00 0.00 1.10; C2 -0.73 -0.17 6.03; H3 -0.42 -1.22 6.05; H4 0.14 0.46 6.29; H5 -1.51 -0.02 6.81; N6 -1.20 0.17 4.70; C7 -2.29 -0.69 4.27; H8 -3.20 -0.58 4.92; H9 -2.57 -0.46 3.24; H10 -1.97 -1.74 4.30; C11 -1.56 1.57 4.59; H12 -2.42 1.85 5.24; H13 -1.82 1.80 3.54; H14 -0.70 2.20 4.87; H15 -0.83 -1.53 1.41; H16 0.73 1.59 1.33; H17 -1.53 0.78 1.41; Cu(s) 0.04 -0.03 -1.35; Al(s) -1.89 1.38 -0.29; Al(s) 1.39 1.88 -0.34; Al(s) -1.33 -1.94 -0.28; Al(s) 1.97 -1.36 -0.30; O(l) 1.63 -0.83 1.52; H(l) 2.00 3.19 1.92; H(l) -4.70 0.65 2.56"}}, "notes": ["Some of the clean face's values are from a cell of another width.", "Where a top lies below the reactants or the products, the barrier is only the rise to the higher of those.", "In RPBE the reactant lies above the free molecule at this structure, so barriers and rates from that state mean little there."], "notes_on_the_results": {"doubts": ["AlH3(N(CH3)3)*, with the layer, moves an atom of the slab by about 0.87 Å, so it doesn't simply lie on the face as that was cut.", "The top, with the layer, moves an atom of the slab by about 0.88 Å, so it doesn't simply lie on the face as that was cut."]}, "run_times": ["a search for a fragment's layers with the learned potential PET-MAD (300 atoms): 11,188 s on 16 vCPUs (AMD EPYC).", "anneals by molecular dynamics, and relaxations with a learned potential, and not DFT (186 atoms): 157 s on one shared H100.", "relaxations with a learned potential, and not DFT (186 atoms): 2 s on one shared H100.", "rev-vdW-DF2 relaxation of a slab in our DFT code, 4 runs (186 atoms): 207 to 376 s each on 16 vCPUs (AMD EPYC).", "rev-vdW-DF2 single point on a slab in our DFT code, with a search for lower electronic states, 2 runs (186 atoms): 115 to 308 s each on 16 vCPUs (AMD EPYC, Intel Xeon).", "a search for a fragment's poses with the learned potential PET-MAD (127 atoms): 2,120 s on 16 vCPUs (Intel Xeon).", "a search for a step's saddles with the learned potential PET-MAD, 2 runs (127 to 203 atoms): 2,275 to 3,833 s each on 16 vCPUs (AMD EPYC, Intel Xeon).", "a search for a fragment's poses among spectators with the learned potential PET-MAD (203 atoms): 2,915 s on 16 vCPUs (Intel Xeon).", "rev-vdW-DF2 search for a saddle and its ends in our DFT code, with the learned potential PET-MAD choosing the steps (203 atoms): 5,562 s on 16 vCPUs (Intel Xeon).", "r²SCAN+rVV10 single point on a slab in our DFT code, with a search for lower electronic states (186 atoms): 252 s on 16 vCPUs (AMD EPYC).", "optB88-vdW single point on a slab in our DFT code, with a search for lower electronic states (186 atoms): 106 s on 16 vCPUs (AMD EPYC).", "RPBE single point on a slab in our DFT code, with a search for lower electronic states (186 atoms): 84 s on 16 vCPUs (AMD EPYC).", "rev-vdW-DF2 single point on a slab in our DFT code, with a search for lower electronic states (203 atoms): 221 s on 32 vCPUs (AMD EPYC).", "r²SCAN+rVV10 single point on a slab in our DFT code, with a search for lower electronic states (203 atoms): 177 s on 32 vCPUs (AMD EPYC).", "optB88-vdW single point on a slab in our DFT code, with a search for lower electronic states (203 atoms): 77 s on 32 vCPUs (AMD EPYC).", "RPBE single point on a slab in our DFT code, with a search for lower electronic states (203 atoms): 172 s on 32 vCPUs (Intel Xeon).", "rev-vdW-DF2 force constants of an adsorbate by finite differences in our DFT code, 3 runs (203 atoms): 931 to 7,913 s each on 16 vCPUs (AMD EPYC, Intel Xeon)."]}